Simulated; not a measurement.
{"conductor": "Ti (hcp)", "boundary": "(20-25)[1-210] symmetric tilt boundary", "disorientation_deg": 72, "series": ["The resistance of grain boundaries in Ti (hcp): symmetric tilt about [1-210]", "The resistance of the (20-25)[1-210] symmetric tilt boundary in hcp conductors"], "method": "Landauer transmission at zero bias between two semi-infinite perfect crystals, from plane-wave PAW DFT in our DFT code, in r²SCAN, PBEsol and LAK (the meta-GGA of Lebeda, Aschebrock and Kümmel), all on one structure. The junction's potential comes from a slab of 148 atoms, with about 15 Å or more of each crystal, k-points that span 38 Å or more, a Gaussian smearing of 0.1 eV and no search for lower electronic states. Each crystal's potential comes from a bulk run of its own. The plane waves fade out smoothly around 360 eV in r²SCAN, 330 eV in PBEsol and 570 eV in LAK. The conductance per area, G, is averaged over the electrons' energies at 300 K, with the atoms at rest, and is summed over 465 inequivalent k-points in r²SCAN, which the program refined. With G₁ and G₂ the perfect crystals' ballistic conductances, the specific resistance is 1/G − (1/G₁ + 1/G₂)/2, a formula that takes the arriving electrons' directions to be randomised. 1 fΩ m² is 10⁻¹⁵ Ω m². In r²SCAN, PBEsol and LAK we left out the program's second self-consistent run, at 300 K and on refined k-points.", "structure_found_by": "The clean boundary is flat, ordered and at 0 K. 919 trials on interatomic potentials, ranked by the learned potential PET-MAD, proposed its forms. r²SCAN relaxed the best in a periodic bicrystal, whose boundaries are about 13 Å apart, and this is the lowest that ended soundly, or the simplest that ties with it. It was then set between two perfect crystals at r²SCAN's lattice, which were held at the offset of that bicrystal's grains, and r²SCAN relaxed the 26 Å between them again, in a slab with about 7 Å or more of each.", "tests": "On 15 ordered grain boundaries in 11 conductors, 25 Å of each crystal in the slab changed the resistance by at most 0.5%. Relaxing a region about 10 Å thicker around each of those boundaries changed its resistance by at most 2%. As a second code, SIESTA with TBtrans repeated 200 of our smaller ordered boundaries in PBEsol, on the same structures and by the same formula. Of those, 95 had a guest, and 183 were drawn at random. It gave no result on 2 more. Our DFT code's whole resistance differed from SIESTA's by a median 1.3%, and by at most 20%.", "lab_check": "This method missed its lab check. As a share of what measured polycrystals show for each boundary crossed, which is itself uncertain by up to twofold, the median resistance of clean coincidence boundaries was about 90% in Al, 20% in Cu and 20% in Ni. Against less certain measurements it was about 50% in Au and 80% in Mo. Aluminium's coherent twin resisted 9 times as much as in its one measurement, in each of two programs. Earlier studies by this method missed too, as real boundaries in bulk metals resisted more than the calculated ones.", "results": {"r²SCAN": {"specific_resistance_fOhm_m2": 1.5, "conductance_per_fOhm_m2": 0.3317, "perfect_crystal's_ballistic_conductance_per_fOhm_m2": 0.659, "percent_of_channels_reflected": 49.7, "program's_estimate_of_the_k_sum's_error_in_the_conductance_percent": 0.6}, "PBEsol": {"specific_resistance_fOhm_m2": 1.52, "conductance_per_fOhm_m2": 0.3351, "perfect_crystal's_ballistic_conductance_per_fOhm_m2": 0.681, "percent_of_channels_reflected": 50.8, "program's_estimate_of_the_k_sum's_error_in_the_conductance_percent": 0.6}, "LAK": {"specific_resistance_fOhm_m2": 1.51, "conductance_per_fOhm_m2": 0.3252, "perfect_crystal's_ballistic_conductance_per_fOhm_m2": 0.637, "percent_of_channels_reflected": 49.0, "program's_estimate_of_the_k_sum's_error_in_the_conductance_percent": 0.8}}, "range_across_methods_as_percent_of_their_mean": 1.3, "resistivity_that_one_such_boundary_across_a_line_every_10_nm_would_add_uOhm_cm": {"r²SCAN": 15.0, "PBEsol": 15.2, "LAK": 15.1}, "copper_calculated_likewise": {"boundary": "Σ5 (210)[001] symmetric tilt boundary", "specific_resistance_fOhm_m2": {"r²SCAN": 0.142, "PBEsol": 0.14, "LAK": 0.146}, "this_boundary's_over_that": {"r²SCAN": 11, "PBEsol": 11, "LAK": 10}}, "the_boundary": {"about": "In r²SCAN, for the clean boundary in the periodic bicrystal. A bond joins atoms within 3.52 Å. An atom is disturbed if its neighbours lie, as a root mean square, over a tenth of the shortest bond from their places in either grain. The grains are distorted even in their middles, so the bicrystal's two boundaries interact. ", "lattice_constants_A": [2.936, 2.936, 4.638], "energy_J_m2": 0.675, "excess_volume_A3_per_A2": 0.1, "repeat's_area_A2": 46.2, "the_boundary's_plane_is": "a mirror", "disturbed_atoms_per_nm2": 17.3, "net_bonds_missing_per_nm2": 2.2, "shortest_distances_A": {"bicrystal": {"Ti–Ti": 2.68}, "bulk": {"Ti–Ti": 2.87}}}, "its_electrons": {"method": "r²SCAN", "percent_reflected_at_0.15_eV_below_the_Fermi_level_at_it_and_0.15_eV_above": [49, 49, 54]}, "structure": {"repeat_in_the_plane_A": [[2.9357, 0.0, 0.0], [-1.4679, 15.737, 0.0]], "lower_crystal": {"fills_the_heights_below_A": 0.048, "vectors_A": [[-2.9357, 0.0, 0.0], [1.4679, -15.737, 0.0], [0.0, -6.8416, 0.7494]], "atoms_A": [["Ti", 1.468, 13.684, 6.355], ["Ti", 2.936, 13.002, 8.728]]}, "atoms_between_A": [["Ti", 1.468, 5.472, 0.365], ["Ti", 1.468, 9.567, 0.494], ["Ti", 0.0, 14.357, 1.109], ["Ti", 1.468, 2.745, 1.225], ["Ti", 0.0, 7.528, 1.868], ["Ti", 0.0, 11.616, 1.988], ["Ti", 0.0, 0.678, 2.588], ["Ti", 0.0, 4.809, 2.736], ["Ti", 1.468, 9.574, 3.376], ["Ti", 1.468, 13.656, 3.482], ["Ti", 1.468, 2.75, 4.075], ["Ti", 1.468, 6.855, 4.26], ["Ti", 0.0, 11.597, 4.893], ["Ti", 1.468, -0.005, 4.942], ["Ti", 0.0, 4.82, 5.602], ["Ti", 0.0, 8.875, 5.777], ["Ti", 1.468, 13.656, 6.338], ["Ti", 0.0, 2.102, 6.421], ["Ti", 1.468, 6.87, 7.176], ["Ti", 1.468, 10.852, 7.284], ["Ti", 1.468, 0.026, 7.721], ["Ti", 1.468, 4.215, 7.98], ["Ti", 0.0, 12.878, 8.68], ["Ti", 0.0, 8.852, 8.782], ["Ti", 0.0, 2.12, 9.199], ["Ti", 0.0, 6.301, 9.672], ["Ti", 1.468, 14.999, 10.011], ["Ti", 1.468, 10.869, 10.21], ["Ti", 1.468, 4.219, 10.768], ["Ti", 1.468, 8.223, 11.396], ["Ti", 1.468, 1.317, 11.409], ["Ti", 0.0, 13.073, 11.422], ["Ti", 0.0, 6.095, 12.835], ["Ti", 0.0, 10.369, 12.835], ["Ti", 1.468, 15.092, 12.835], ["Ti", 0.0, 3.258, 12.835], ["Ti", 0.0, 13.073, 14.247], ["Ti", 1.468, 1.317, 14.261], ["Ti", 1.468, 8.223, 14.274], ["Ti", 1.468, 4.219, 14.902], ["Ti", 1.468, 10.869, 15.46], ["Ti", 1.468, 14.999, 15.659], ["Ti", 0.0, 6.301, 15.997], ["Ti", 0.0, 2.12, 16.471], ["Ti", 0.0, 8.852, 16.888], ["Ti", 0.0, 12.878, 16.99], ["Ti", 1.468, 4.215, 17.69], ["Ti", 1.468, 0.026, 17.949], ["Ti", 1.468, 10.852, 18.386], ["Ti", 1.468, 6.87, 18.494], ["Ti", 0.0, 2.102, 19.249], ["Ti", 1.468, 13.656, 19.332], ["Ti", 0.0, 8.875, 19.892], ["Ti", 0.0, 4.82, 20.068], ["Ti", 1.468, -0.005, 20.728], ["Ti", 0.0, 11.597, 20.777], ["Ti", 1.468, 6.855, 21.41], ["Ti", 1.468, 2.75, 21.594], ["Ti", 1.468, 13.656, 22.188], ["Ti", 1.468, 9.574, 22.294], ["Ti", 0.0, 4.809, 22.934], ["Ti", 0.0, 0.678, 23.081], ["Ti", 0.0, 11.616, 23.682], ["Ti", 0.0, 7.528, 23.802], ["Ti", 1.468, 2.745, 24.445], ["Ti", 0.0, 14.357, 24.561], ["Ti", 1.468, 9.567, 25.176], ["Ti", 1.468, 5.472, 25.305]], "upper_crystal": {"fills_the_heights_above_A": 25.622, "vectors_A": [[2.9357, 0.0, 0.0], [-1.4679, 15.737, 0.0], [0.0, 6.8416, 0.7494]], "atoms_A": [["Ti", 0.0, 2.053, 19.19], ["Ti", -1.468, 2.735, 21.563]]}}, "run_times": ["r²SCAN relaxation between two leads, in our DFT code (104 atoms): 15 s on one H100.", "r²SCAN transmission in our DFT code (148 atoms): 104 s on one H100.", "PBEsol transmission in our DFT code (148 atoms): 89 s on one H100.", "LAK transmission in our DFT code (148 atoms): 123 s on one H100."]}